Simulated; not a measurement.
{"formula": "CuCoPu2O8", "space_group": "Cmmm", "property": "band gap", "method": {"name": "HSE06, without phonons or spin–orbit coupling", "program": "dft", "known_error": "We have no test on such magnets, and in our tests on four magnetic dioxides of actinides HSE06 missed the measured gap by 0.3 eV on average."}, "notes": ["Whether the gap is direct is judged in the zone of the magnetic cell, which is twice as large as the crystal's primitive cell and folds its bands.", "Spin–orbit coupling, which is left out, splits a partly filled f shell, and may change this gap markedly.", "The remaining notes are on the crystal's structure and ground state.", "r²SCAN binds monovalent Cu in oxides too weakly against divalent Cu and the metal, by about 0.1 eV for each Cu atom in our test against measurement. So it makes Cu₂O unstable against CuO and Cu, though the real one is stable.", "A partly filled 5f shell has several states in r²SCAN, and a calculation can end in one that is up to 0.1 eV per atom above the lowest, with another gap and another ranking of the magnetic orders.", "r²SCAN puts the filled 5f levels of plutonium too high and the empty ones too low, so the real gap may be much wider than r²SCAN's, as it was by 1.5 to 2 eV in our tests of three dioxides.", "r²SCAN+U can choose the wrong magnetic order, or give one to a crystal that really has none."], "caution": "The crystal's structure or ground state is in some doubt; see the notes after the results.", "values": {"band_gap_eV": 1.82, "gap_type": "indirect", "least_direct_gap_eV": 1.91, "band_gap_with_spin_orbit_eV": null, "sizes_of_the_largest_moments_within_atomic_spheres_μB": {"Co": 2.53, "Pu": 2.0, "Cu": 0.74, "O": 0.11}}, "structure": {"cell": {"a": 6.393, "b": 6.467, "c": 6.986}, "sites": [["Cu", "2a", 0, 0, 0], ["Co", "2d", 0, 0, 0.5], ["Pu", "4l", 0, 0.5, 0.25], ["O", "4g", 0.2947, 0, 0], ["O", "4h", 0.3001, 0, 0.5], ["O", "8n", 0, 0.2071, 0.2526]], "relaxed_in": "r²SCAN+U (U = 2.3 eV on Co)", "starting_structure": "a calculated one from the Alexandria database"}, "ground_state": {"method": "r²SCAN+U", "program": "dft", "energy_above_hull_meV_per_atom": 59, "band_gap_eV": 0.63, "band_gap_with_spin_orbit_eV": 0.57, "magnetic_order": "antiferromagnetic"}, "notes_on_the_results": {"notes": ["HSE06 with spin–orbit coupling isn't set up here for magnets. The change that the coupling makes in r²SCAN+U would leave a gap of 1.77 eV, but what it does to this partly filled shell there needn't hold in HSE06.", "The remaining notes are on the crystal's structure and ground state.", "One compound that might be among its lowest competing phases, Cu₅Co₁₉O₃₂ (structure by analogy, space group R3m, with 56 atoms in its primitive cell), went uncalculated, so the energy above the hull may be too low.", "The ground state's moments on plutonium are the spins alone, without the orbital moments that spin–orbit coupling brings. The real moments on plutonium, and their order, may be quite different, or they may vanish.", "In its magnetic order, a distortion strains the crystal by up to 0.9% and shifts atoms by up to 0.08 Å, which is averaged out in the structure that is given."]}, "run_times": {"this_property": ["HSE06 single point with band energies, 2 runs (24 atoms, 36 k-points, bands at 8 k-points, spin-polarised): 13 to 18 min each on 16 vCPUs (Intel Xeon).", "PBEsol+U single point, 2 runs (24 atoms, 12 k-points, spin-polarised): 37 to 38 s each on 4 vCPUs (Intel Xeon).", "PBEsol+U search for the lowest filling of the orbitals (24 atoms, 12 k-points, spin-polarised, light settings): 7.3 min on 4 vCPUs (Intel Xeon).", "Together these used 8.8 vCPU-hours."]}}